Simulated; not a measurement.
{"formula": "MnP4", "space_group": "C2/m", "property": "relaxed structure and ground state", "method": {"name": "PBE+U (U = 3.9 eV on Mn)", "program": "dft", "in_general": "The crystal is relaxed with density functional theory in a plane-wave PAW code, using PBE+U, with spin. That is PBE, a GGA functional, with Dudarev's U of 2.4 eV on V, 2.8 eV on Cr, 3.9 eV on Mn, 3.5 eV on Fe, 3.32 eV on Co, 6.2 eV on Ni, 4.38 eV on Mo and 6.2 eV on W. DFT starts from a learned potential's guess (PET-MAD or PET-OMat) where that lies near the starting structure, and from the starting structure too where the guess goes far. A few collinear magnetic orders are tried wherever a moment survives, and the relaxation keeps the starting symmetry unless such an order, or an order of the orbitals, lowers it. All this is at 0 K, for perfectly ordered crystals, without zero-point energy, spin–orbit coupling or long-range dispersion forces. Each U acts on the metal's d orbitals, made orthogonal to its neighbours' orbitals. The values are those that Wang et al. use (2021, Sci. Rep. 11, 15496), but we refitted V's, Cr's and Fe's to measured enthalpies, since theirs act on other orbitals and are too strong on these. With a U the d electrons can settle in several states, so the DFT code searches for the lowest within the cell. Where its orbitals have less symmetry than the crystal, the atoms are free to follow.", "caveats": ["The U was chosen for oxides and halides, and favours moments. In our tests of r²SCAN+U the alloy FeAl, which has no magnetic order, got 2.7 μB on Fe.", "Another known form has the same space group, so a measurement may be of that."]}, "notes": ["The U was chosen for oxides and halides, and favours moments. In our tests of r²SCAN+U the alloy FeAl, which has no magnetic order, got 2.7 μB on Fe."], "caution": "Some of these results are doubtful; see the notes after them.", "values": {"volume_Å3_per_atom": 19.44, "density_g_per_cm3": 3.06, "band_gap_eV": 0.0, "magnetic_order": "ferromagnetic", "net_spin_moment_μB_per_formula_unit": 4.41, "largest_atomic_spin_moment_μB": 4.26}, "structure": {"cell": {"a": 10.237, "b": 3.914, "c": 5.044, "beta": 105.89}, "sites": [["Mn", "2a", 0, 0, 0], ["P", "4i", 0.2388, 0, 0.3752], ["P", "4i", 0.4363, 0, 0.2865]], "relaxed_in": "PBE+U (U = 3.9 eV on Mn)", "starting_structure": "a measured one from the Crystallography Open Database", "before_relaxation": {"space_group": "P-1", "cell": {"a": 5.104, "b": 5.836, "c": 5.861, "alpha": 107.31, "beta": 115.81, "gamma": 93.82}, "sites": [["Mn", "2i", 0.2158, 0.2256, 0.2172], ["P", "2i", 0.0615, 0.1963, 0.5127], ["P", "2i", 0.2469, 0.8303, 0.1193], ["P", "2i", 0.299, 0.6522, 0.4198], ["P", "2i", 0.3999, 0.3043, 0.9547]]}}, "measured": ["The calculation began from the structure of COD 1524612 (Jeitschko et al., Materials Research Bulletin 15, 1755, 1980)."], "notes_on_the_results": {"notes": ["Relaxed MnP₄: space group C2/m, 5 atoms in the primitive cell, 19.44 Å³ per atom, 3.06 g/cm³", "The crystal began in space group P-1 with 10 atoms in the primitive cell, and ended within 0.03 Å of this higher symmetry.", "Neighbours: Mn has 6 P (4 at 2.62 and 2 at 2.65 Å) [MnP₆ octahedron, angles 83 to 97°]. P1 has 3 P (1 at 2.19 and 2 at 2.30 Å) and 1 Mn at 2.65 Å. P2 has 2 P at 2.19 Å (98° apart) and 2 Mn at 2.62 Å. The shortest Mn–Mn distance is 3.91 Å.", "Formation energy: not given, since in PBE+U it is measured from an energy of Mn fitted to oxides and halides, which may not hold here. In our tests in r²SCAN+U such fitted energies put FeS₂, MoS₂, VN, WC and NiAl 0.3 to 0.6 eV per atom above their measured enthalpies.", "Energy above competing phases: not given, for the same reason.", "Magnetism: ferromagnetic, with a net moment of 4.41 μB per formula unit (μ₀M = 0.529 T). The moments within atomic spheres, whose radii are about 0.4 of each atom's shortest bond and so grow with it, are Mn 4.26, P2 −0.04 μB.", "This is the lowest state found from 29 collinear starts. On one structure close to the final one, rougher runs with fewer k-points give the states these energies in meV per Mn, by the share of Mn–Mn pairs that are opposed: parallel, 0; none at 3.91 Å, none at 5.04 Å and all at 5.48 Å, +22; none at 3.91 Å, all at 5.04 Å and all at 5.48 Å, +40; all at 3.91 Å, all at 5.04 Å and half at 5.48 Å, +57. With each relaxed and with the full k-points, the best other state lies 10.7 meV per Mn higher. The list leaves out further states, from +67 up.", "Occupations of the d shells' natural orbitals, out of 1 for each spin, with U = 3.9 eV on Mn: Mn, majority 0.99 × 3, 0.97 × 2 and minority 0.19, 0.17, 0.03, 0.01 × 2.", "These electrons may settle in several states, and this is the lowest that a search found in this cell.", "Band gap (PBE+U): none, so it is a metal. Its electrons could fill whole bands, but these overlap the next by at least 1.84 eV. The density of states at the Fermi level, averaged over about 0.1 eV, is 0.23 per eV per atom. Its spin polarisation is 60%, in favour of the majority spin."], "on_the_method": {"caveats": ["Formation energy: not given, since in PBE+U it is measured from an energy of Mn fitted to oxides and halides, which may not hold here. In our tests in r²SCAN+U such fitted energies put FeS₂, MoS₂, VN, WC and NiAl 0.3 to 0.6 eV per atom above their measured enthalpies."]}}, "run_times": {"this_calculation": ["PBE+U single point, 7 runs: from 7 s (10 atoms, 36 k-points, spin-polarised, light settings) to 24 s (10 atoms, 64 k-points, spin-polarised) on 4 vCPUs (Intel Xeon), summing to 2.0 min.", "PBE+U single point, 41 runs (spin-polarised): from 5 s (10 atoms, 216 k-points, light settings) to 60 s (20 atoms, 120 k-points, light settings) on 16 vCPUs, summing to 9.2 min.", "PBE+U search for the lowest filling of the orbitals, 2 runs (10 atoms, spin-polarised, light settings): 7 s (18 k-points) and 1.8 min (3×3×3 k-mesh) on 4 vCPUs (Intel Xeon).", "PBE+U single point (10 atoms, 64 k-points, spin-polarised): 61 s on 4 vCPUs (Intel Xeon).", "PBE+U relaxation, 12 runs (spin-polarised): from 13 s (20 atoms, 108 k-points, 6 steps) to 74 s (10 atoms, 150 k-points, 8 steps) on 16 vCPUs, summing to 9.1 min.", "PBE+U single point with band energies (5 atoms, 960 k-points, bands at 660 k-points, spin-polarised): 16 s on 16 vCPUs (AMD EPYC).", "Together these used 5.3 vCPU-hours."]}}